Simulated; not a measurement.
{"material": "amorphous SiO₂/largely crystalline HfO₂ with an oxide layer of 50% Dy and 50% Hg", "family": "dipole layers between amorphous silica and largely crystalline hafnia", "design": {"dopant": "Hg", "codopant": "Dy", "share": 50}, "added_cations_1e14_per_cm2": {"Dy": 3.63, "Hg": 3.63}, "method": "Learned potentials made this structure. NEP89 quenched the two films, and PET-MAD relaxed them, and then, with every mass set to 25 u, melted the middle of the stack at 5000 K, held it at 3200 K for 4.5 ps, cooled it to 1400 K in 9 ps and then to 100 K, and relaxed it. r²SCAN in our DFT code at 500 eV (PAW, Γ point, dipole correction) then relaxed it for up to 12 steps, towards 0.12 eV/Å. Atoms tagged 0 stayed where the potentials put them, and those tagged 2 moved as one body. The undoped stacks' and crystalline oxides' values were calculated beforehand in our DFT code, with the same PAW files. A threshold shift is the vacuum step of a blank, which is the same stack with a layer of HfO₂, less this stack's. The learned potential is poor for open 4f shells, so it melted Y in place of Dy, and only the DFT relaxation tells the two apart. There Dy is trivalent, with its 4f electrons held in the core, so their levels are left out of the gap.", "check_against_measurements": "This method missed its check: for six elements, differences between mean shifts were 0.32 V off, where 0.25 was allowed and predicting no change gives 0.44. That supports a large change's direction, and not its size. The other quantities are unchecked. Measured with Dy alone, in other stacks: about −0.25 V from a 1 nm cap, of which an unknown share reached the interface (Van Elshocht et al., Journal of Vacuum Science and Technology B 27, 209, 2009). No measured shift was compared for Hg.", "limits": "There is no silicon channel, gate metal or fixed charge, and the layer was put at the interface by hand. The potentials have no explicit long-range electrostatics. PET-MAD's energies favour large dipoles more than r²SCAN's do, so it probably exaggerates differences between layers. The slab's free faces can set its gap. The melt's height is fixed by an assumed volume for each oxide, which the added thickness mostly repeats.", "note": "This is one small glass. Its step scatters from glass to glass by 0.6 to 1.2 V, depending on the layer, so only the mean of many is a prediction. A state's shares are as our DFT code divides it among the atoms, and another division would give other shares.", "caution": "Some of these results are doubtful; see the notes after them.", "zero_of_the_shifts": "The blank only adds HfO₂ to HfO₂, which should shift nothing, yet its vacuum step lies 0.26 ± 0.05 V from that of the stack with no layer, for an unknown cause. So the zero of these shifts is unsure by about that much, and those from the blank were mostly more negative than the measured ones.", "r2SCAN": {"vacuum_step_hafnia_less_silica_eV": 0.1, "slab_gap_eV": 1.865, "highest_filled_state_shares": {"O": 0.95, "Si": 0.0, "Hf": 0.05, "Hg": 0.0, "Dy": 0.0}, "lowest_empty_state_shares": {"O": 0.51, "Si": 0.03, "Hf": 0.01, "Hg": 0.44, "Dy": 0.01}, "threshold_shift_V": -1.116, "largest_force_left_eV_per_angstrom": 0.618, "dopants": {"Dy": {"effective_coordination_number": 5.7, "oxygen_bond_angstrom": 2.288, "share_of_its_oxygens_on_Si": 0.36, "share_of_its_oxygens_on_Hf": 0.68}, "Hg": {"effective_coordination_number": 2.15, "oxygen_bond_angstrom": 2.043, "share_of_its_oxygens_on_Si": 0.5, "share_of_its_oxygens_on_Hf": 0.38}}, "Si_O_Si_bridges": 41, "oxygens_on_one_Si": 14, "O_O_bonds": 0}, "structure_from_the_learned_potentials": {"cell_angstrom": [10.5, 10.5, 29.0], "elements": "O Si O O O Si Si Si Si O O Si O O O O Si O O O O O O Si O Si O O O O O Si O O O O Si O O Si O O Si O Si Si O O O Si Si Si Si O Si Si O Si O O O Si Si O O O O O O O O O O Hf O O O Hf Hf Hf O O O Hf O O O O Hf Hf Hf Hf O Hf Hf O O O O O Hf Hf O O O Hf Hf Hf O O O O O O O Hf O O O O O O O Hf O O Hf Hf Hf O O Hf O O O O Hf O O O O O O Hf Hg O Hg O Dy O Dy Dy Hg Dy O Hg O O O O O O", "tags": "100111011111110000011000110101110111101010111000010100011101000001110001222211122121211111112122112221212221222211121112211212122111221122112212111111111111111111", "positions_angstrom": [[5.493, 8.824, 9.202], [4.524, 10.298, 5.83], [1.972, 4.996, 6.376], [3.164, 1.228, 15.223], [4.911, 6.364, 9.878], [4.502, 10.246, 11.383], [3.104, 3.962, 6.946], [8.025, 6.301, 11.141], [5.889, 6.773, 15.523], [9.454, 8.287, 14.172], [5.644, 6.652, 19.523], [1.567, 6.525, 11.652], [2.09, 9.58, 14.26], [7.371, 2.448, 9.954], [4.598, 0.019, 7.468], [3.506, 0.895, 5.167], [0.924, 6.164, 6.842], [7.426, 4.479, 6.223], [9.435, 8.549, 8.54], [8.584, 6.22, 12.636], [7.117, 7.037, 14.498], [1.912, 10.171, 6.772], [0.801, 6.593, 8.411], [9.848, 1.529, 6.174], [0.598, 5.367, 12.171], [6.215, 3.797, 16.738], [3.828, 8.836, 5.606], [8.057, 1.07, 12.168], [4.62, 3.964, 6.279], [3.735, 0.418, 12.64], [6.962, 7.516, 11.031], [10.33, 7.424, 9.426], [3.237, 8.404, 8.125], [5.903, 0.46, 10.945], [1.448, 6.663, 19.305], [1.953, 7.255, 15.738], [3.458, 10.43, 14.261], [7.57, 10.186, 7.424], [7.015, 2.665, 15.933], [2.565, 8.672, 6.65], [8.916, 3.019, 13.756], [9.697, 3.078, 6.581], [7.425, 0.999, 10.687], [2.503, 5.067, 14.746], [2.85, 6.666, 14.501], [2.15, 1.126, 6.05], [9.974, 0.565, 7.488], [9.91, 5.659, 6.458], [6.497, 2.114, 6.81], [5.484, 7.766, 10.43], [7.138, 0.727, 6.24], [8.696, 6.826, 14.156], [8.919, 4.444, 6.929], [8.658, 4.427, 8.548], [4.135, 9.626, 8.753], [7.354, 3.977, 9.443], [4.688, 8.626, 11.586], [3.825, 5.139, 9.853], [6.092, 4.233, 8.426], [2.392, 7.073, 12.976], [2.488, 2.455, 6.946], [8.942, 10.105, 8.306], [6.124, 3.7, 6.882], [1.508, 7.546, 6.168], [8.492, 1.073, 5.395], [7.317, 4.882, 10.781], [8.457, 0.11, 9.779], [9.16, 6.526, 10.045], [3.309, 4.565, 8.412], [6.03, 0.002, 5.294], [0.724, 1.404, 5.317], [0.792, 7.724, 10.748], [3.497, 2.88, 22.015], [5.247, 3.996, 22.296], [0.0, 5.407, 21.814], [5.24, 5.367, 23.765], [10.46, 0.609, 15.479], [6.468, 0.678, 19.805], [6.879, 5.143, 19.753], [7.0, 1.414, 23.406], [6.997, 0.157, 21.824], [4.702, 1.492, 19.648], [1.746, 0.117, 23.778], [1.078, 1.538, 17.029], [6.994, 8.131, 22.007], [1.84, 3.372, 16.497], [6.124, 7.899, 16.697], [8.387, 6.614, 19.478], [3.385, 10.271, 18.962], [5.979, 9.908, 16.291], [9.136, 3.017, 18.573], [8.698, 1.698, 15.28], [3.485, 5.407, 21.814], [3.462, 3.18, 15.195], [8.75, 3.995, 22.299], [8.744, 5.37, 23.766], [4.455, 10.476, 17.338], [1.941, 3.906, 20.223], [8.752, 0.118, 23.776], [5.247, 0.118, 23.779], [5.244, 9.248, 22.306], [3.526, 3.244, 19.254], [3.494, 0.156, 21.822], [1.688, 9.511, 20.168], [10.499, 2.88, 22.017], [3.49, 6.658, 23.4], [1.747, 3.998, 22.303], [10.451, 9.864, 19.234], [10.499, 0.158, 21.818], [10.493, 8.132, 22.01], [5.251, 2.56, 23.826], [1.739, 7.811, 23.829], [7.861, 1.975, 19.551], [7.205, 4.09, 18.024], [5.407, 9.413, 20.174], [3.498, 1.411, 23.406], [9.701, 2.726, 16.651], [10.354, 4.741, 18.231], [7.575, 0.074, 15.201], [1.75, 2.56, 23.833], [5.245, 7.808, 23.828], [4.674, 3.285, 16.935], [9.879, 8.62, 17.812], [6.992, 6.661, 23.395], [8.832, 4.255, 20.237], [6.99, 5.406, 21.81], [3.524, 6.685, 19.684], [8.745, 9.248, 22.302], [10.499, 1.409, 23.406], [4.446, 6.878, 14.774], [1.549, 10.108, 17.545], [10.21, 5.89, 19.812], [7.001, 2.881, 22.012], [8.74, 7.81, 23.827], [9.625, 5.858, 15.029], [2.516, 1.693, 18.502], [1.743, 9.248, 22.303], [3.492, 8.131, 22.016], [10.333, 1.344, 18.674], [1.817, 2.722, 13.518], [1.744, 5.368, 23.776], [8.748, 2.561, 23.833], [8.687, 9.417, 20.192], [10.493, 6.662, 23.4], [0.841, 0.518, 12.859], [3.457, 5.184, 18.352], [3.062, 3.211, 12.004], [4.89, 3.445, 13.84], [1.642, 5.504, 17.194], [3.551, 10.423, 10.029], [0.515, 8.948, 15.927], [0.243, 4.299, 13.913], [8.778, 9.878, 13.059], [7.114, 8.276, 18.974], [3.546, 8.245, 18.649], [6.855, 3.332, 13.401], [4.395, 3.868, 10.677], [6.087, 5.262, 16.045], [5.242, 4.04, 20.205], [2.572, 5.828, 10.598], [7.01, 10.271, 18.064], [4.831, 9.729, 14.654]]}, "structure_after_r2SCAN": {"cell_angstrom": [10.5, 10.5, 29.0], "elements": "O Si O O O Si Si Si Si O O Si O O O O Si O O O O O O Si O Si O O O O O Si O O O O Si O O Si O O Si O Si Si O O O Si Si Si Si O Si Si O Si O O O Si Si O O O O O O O O O O Hf O O O Hf Hf Hf O O O Hf O O O O Hf Hf Hf Hf O Hf Hf O O O O O Hf Hf O O O Hf Hf Hf O O O O O O O Hf O O O O O O O Hf O O Hf Hf Hf O O Hf O O O O Hf O O O O O O Hf Hg O Hg O Dy O Dy Dy Hg Dy O Hg O O O O O O", "tags": "100111011111110000011000110101110111101010111000010100011101000001110001222211122121211111112122112221212221222211121112211212122111221122112212111111111111111111", "positions_angstrom": [[5.494, 8.826, 9.202], [4.524, 10.298, 5.83], [1.972, 4.996, 6.376], [2.776, 1.515, 14.668], [4.91, 6.369, 9.904], [4.52, 10.288, 11.335], [3.104, 3.962, 6.946], [8.012, 6.323, 11.157], [5.514, 6.909, 15.531], [9.022, 8.344, 14.24], [4.818, 6.83, 19.288], [1.522, 6.698, 11.59], [1.58, 9.84, 13.878], [7.392, 2.477, 9.979], [4.598, 0.019, 7.468], [3.506, 0.895, 5.167], [0.924, 6.164, 6.842], [7.426, 4.479, 6.223], [9.435, 8.549, 8.54], [8.45, 6.215, 12.713], [6.748, 7.014, 14.455], [1.912, 10.171, 6.772], [0.801, 6.593, 8.411], [9.848, 1.529, 6.174], [0.458, 5.647, 12.115], [5.635, 3.92, 16.629], [3.828, 8.836, 5.606], [8.174, 1.088, 12.169], [4.62, 3.964, 6.279], [3.662, 0.493, 12.482], [6.961, 7.548, 11.038], [10.329, 7.451, 9.408], [3.237, 8.404, 8.125], [5.964, 0.478, 10.999], [0.599, 6.867, 18.918], [1.522, 7.482, 15.584], [3.059, 10.566, 13.984], [7.57, 10.186, 7.424], [6.298, 2.838, 15.658], [2.565, 8.672, 6.65], [8.208, 3.408, 13.622], [9.697, 3.078, 6.581], [7.475, 1.034, 10.701], [1.969, 5.261, 14.592], [2.487, 6.823, 14.445], [2.15, 1.126, 6.05], [9.974, 0.565, 7.488], [9.91, 5.659, 6.458], [6.497, 2.114, 6.81], [5.475, 7.78, 10.44], [7.138, 0.727, 6.24], [8.348, 6.856, 14.239], [8.919, 4.444, 6.929], [8.658, 4.427, 8.548], [4.135, 9.626, 8.753], [7.356, 3.995, 9.44], [4.697, 8.674, 11.579], [3.779, 5.185, 9.86], [6.092, 4.233, 8.426], [2.31, 7.303, 12.888], [2.488, 2.455, 6.946], [8.942, 10.105, 8.306], [6.124, 3.7, 6.882], [1.508, 7.546, 6.168], [8.492, 1.073, 5.395], [7.303, 4.919, 10.766], [8.476, 0.132, 9.778], [9.179, 6.564, 10.102], [3.309, 4.565, 8.412], [6.03, 0.002, 5.294], [0.724, 1.404, 5.317], [0.802, 7.891, 10.652], [2.649, 3.128, 21.834], [4.399, 4.244, 22.116], [-0.848, 5.654, 21.634], [4.392, 5.615, 23.584], [9.824, 0.817, 15.122], [5.629, 0.934, 19.66], [6.084, 5.337, 19.57], [6.152, 1.661, 23.225], [6.15, 0.404, 21.643], [3.834, 1.736, 19.494], [0.898, 0.365, 23.597], [0.266, 1.82, 16.848], [6.146, 8.378, 21.826], [0.868, 3.473, 15.732], [5.692, 8.136, 16.59], [7.642, 6.73, 19.148], [2.634, 10.529, 18.663], [5.394, 10.125, 16.182], [8.376, 3.05, 18.595], [7.996, 1.894, 14.991], [2.637, 5.655, 21.634], [2.925, 3.426, 15.064], [7.902, 4.243, 22.118], [7.896, 5.618, 23.586], [3.837, 10.789, 17.136], [0.931, 4.213, 20.076], [7.904, 0.365, 23.595], [4.399, 0.366, 23.598], [4.396, 9.496, 22.126], [2.618, 3.508, 19.319], [2.646, 0.404, 21.642], [0.925, 9.768, 19.934], [9.651, 3.128, 21.836], [2.642, 6.906, 23.219], [0.9, 4.245, 22.122], [9.618, 10.115, 19.18], [9.651, 0.406, 21.638], [9.645, 8.38, 21.829], [4.403, 2.808, 23.645], [0.892, 8.058, 23.649], [7.322, 1.895, 19.67], [6.424, 3.899, 18.053], [4.608, 9.678, 19.958], [2.65, 1.659, 23.225], [8.782, 2.649, 16.615], [9.631, 4.728, 18.036], [6.851, 0.295, 14.914], [0.902, 2.808, 23.652], [4.397, 8.056, 23.647], [4.045, 3.59, 16.662], [9.25, 9.095, 17.539], [6.144, 6.908, 23.214], [7.991, 4.434, 20.066], [6.142, 5.654, 21.63], [2.676, 6.896, 19.401], [7.897, 9.496, 22.122], [9.651, 1.657, 23.226], [4.073, 6.872, 14.818], [1.048, 10.496, 17.232], [9.476, 5.956, 19.579], [6.153, 3.129, 21.831], [7.892, 8.058, 23.646], [9.326, 5.964, 15.149], [1.812, 2.242, 18.052], [0.895, 9.496, 22.122], [2.645, 8.379, 21.835], [9.771, 1.558, 18.634], [0.816, 2.879, 12.519], [0.896, 5.616, 23.596], [7.9, 2.809, 23.652], [7.914, 9.507, 20.041], [9.645, 6.91, 23.219], [0.584, 0.95, 13.002], [2.553, 5.29, 18.167], [2.581, 3.26, 11.65], [4.186, 3.913, 13.624], [0.768, 5.61, 16.844], [3.588, 10.482, 9.984], [0.092, 9.171, 15.843], [-0.26, 4.466, 13.688], [8.326, 9.809, 13.085], [6.319, 8.474, 18.906], [2.784, 8.487, 18.415], [6.17, 3.788, 13.272], [4.269, 3.908, 10.736], [5.789, 5.487, 16.229], [4.419, 4.291, 20.03], [2.52, 5.923, 10.565], [6.328, 10.495, 17.953], [4.166, 9.662, 14.652]]}, "notes_on_the_results": {"known_limit": "Where our DFT code holds a lanthanide's 4f shell in the core, it uses pslibrary's PAW files with an added f projector. That projector was set by agreement with VASP, so a repeat in VASP isn't wholly independent. "}, "run_times": ["melt and quench of 2 cells with the learned potential PET-MAD, 64 runs (162 atoms): 2,277 to 5,205 s each on 4 vCPUs (AMD EPYC, Intel Xeon).", "r²SCAN relaxation in our DFT code, 122 runs (162 atoms): 187 to 1,549 s each on 16 vCPUs (AMD EPYC, Intel Xeon).", "HSE06 single point in our DFT code, 3 runs (162 atoms): 560 to 1,473 s each on 16 vCPUs (AMD EPYC, Intel Xeon)."]}